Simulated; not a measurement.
{"formula": "SrSnOTe", "space_group": "Pnma", "property": "dielectric response", "method": {"name": "r²SCAN perturbation theory for the field, and r²SCAN+rVV10 finite displacements for the vibrations, at 0 K", "program": "dft", "known_error": "In our tests against measurements, in r²SCAN, electronic permittivities of main-group and closed-shell compounds were typically 4% too high (65 crystals), and static ones from 20 to 40 were 16% off (20, mostly measured at room temperature)."}, "notes": ["In our tests on crystals that have gaps under 1.5 eV and no Pb or Bi, the electronic permittivity was up to 40% off.", "The indices and the reflectance, at normal incidence, hold well below the gap and above the vibrations, and the polarisability is by Clausius and Mossotti's relation. A single permittivity is a mean over directions, and the single index and the reflectance follow from the mean electronic permittivity. The principal indices are listed lowest first, and the birefringence is their spread.", "Tensors have x along a and y in the plane of a and b, and a Born tensor is that of the atom at its site's listed position, with a row for each direction of the field.", "The listed frequencies are harmonic, at Γ and transverse, with each degenerate set given once. Stability away from Γ wasn't calculated.", "The values leave out spin–orbit coupling.", "The remaining notes are on the crystal's structure and ground state.", "The gap in r²SCAN+rVV10 is typically 20 to 30% too narrow, by our tests."], "caution": "Some of these results are doubtful; see the notes after them.", "structure": {"cell": {"a": 8.511, "b": 4.299, "c": 11.291}, "sites": [["Sr", "4c", 0.1631, 0.25, 0.0574], ["Sn", "4c", 0.0646, 0.25, 0.7301], ["O", "4c", 0.4727, 0.25, 0.6046], ["Te", "4c", 0.1603, 0.25, 0.3573]], "relaxed_in": "r²SCAN+rVV10", "starting_structure": "a calculated one from the Open Quantum Materials Database"}, "values": {"static_permittivity": 26.7, "electronic_permittivity": 8.95, "ionic_permittivity": 17.8, "refractive_index": 2.99, "principal_refractive_indices": [2.406, 3.129, 3.359], "birefringence": 0.953, "reflectance_below_the_gap": 0.249, "electronic_polarisability_Å3_per_formula_unit": 17.9, "static_permittivity_tensor": [[38.9, 0, 0], [0, 30.8, 0], [0, 0, 10.5]], "electronic_permittivity_tensor": [[9.79, 0, 0], [0, 11.3, 0], [0, 0, 5.79]], "born_charges_e": [{"site": "Sr", "mean": 2.88, "tensor": [[2.65, 0, -0.1], [0, 2.89, 0], [0.03, 0, 3.1]]}, {"site": "Sn", "mean": 3.12, "tensor": [[3.6, 0, 1.84], [0, 3.9, 0], [0.43, 0, 1.86]]}, {"site": "O", "mean": -2.78, "tensor": [[-2.63, 0, -0.12], [0, -2.46, 0], [-0.49, 0, -3.26]]}, {"site": "Te", "mean": -3.22, "tensor": [[-3.63, 0, -0.01], [0, -4.32, 0], [-0.3, 0, -1.7]]}], "infrared_active_frequencies_cm-1": [50, 65, 67, 76, 88, 100, 107, 107, 111, 138, 160, 171, 287, 324, 340, 517, 535], "permittivity_that_each_adds": [5.67, 1.3, 0.13, 0.01, 4.19, 1.45, 0.11, 0.17, 1.81, 0.2, 0.57, 0.19, 0.88, 0.58, 0.11, 0.37, 0.03], "other_optical_frequencies_cm-1": [38, 51, 62, 65, 66, 66, 77, 83, 88, 89, 98, 102, 108, 111, 119, 120, 120, 134, 152, 159, 167, 287, 300, 305, 305, 307, 555, 574], "highest_polar_longitudinal_frequency_cm-1": 568}, "ground_state": {"method": "r²SCAN+rVV10", "program": "dft", "energy_above_hull_meV_per_atom": 57, "magnetic_order": "none"}, "notes_on_the_results": {"notes": ["The least direct gap is only 1.44 eV in r²SCAN+rVV10, whose gaps are usually too narrow, so the electronic permittivity and the figures that grow with it may be too large. In our tests r²SCAN's ε∞ was 7% above measurement in GaAs, but 29% in Cu₂O, whose band edge has d states.", "Of the 17.8 that the ions add to the mean permittivity, 5.67 comes from the vibration at 50 cm⁻¹ (kinetic energy 69% Te and 24% Sr), 4.19 from that at 88 cm⁻¹ (55% Te and 40% Sr) and 1.81 from that at 111 cm⁻¹ (52% Te and 39% Sn). The polar vibrations' mean frequency, weighted by what each adds and taken over inverse squares, is 71 cm⁻¹.", "The lowest optical vibration's kinetic energy is 69% Te and 29% Sn, and the highest one's 92% O.", "The structure's symmetry forbids piezoelectricity.", "The remaining notes are on the crystal's structure and ground state.", "The crystal's relaxation moved far from the starting structure."]}, "run_times": {"this_property": ["r²SCAN+rVV10 finite-difference Γ-point phonons with their ground state (16 atoms, 60 k-points): 1.7 min on 16 vCPUs (Intel Xeon).", "r²SCAN DFPT permittivity and Born charges with their ground state (16 atoms, 60 k-points, 240-point k-mesh for the density and further k-points of its own for the field's response): 2.4 min on 16 vCPUs (AMD EPYC).", "Together these used 66 vCPU-minutes."]}}